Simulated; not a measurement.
{"formula": "CsCoVF6", "space_group": "P-1", "property": "a calculation that gave no result", "of": {"calculation": "magnetocrystalline anisotropy", "settings": {"functional": "r2SCAN", "self-consistent": false}}, "method": {"name": "magnetocrystalline anisotropy, for the crystal as relaxed in r²SCAN+U (U = 2.3 eV on Co and 1 eV on V)", "program": "dft"}, "notes": ["The remaining notes are on the crystal's structure and ground state.", "The crystal's structure is within 0.1 Å of space group C2/m.", "In our tests on five chlorides and bromides, the gap in r²SCAN with a U was up to 1.5 eV too narrow. We have tested no fluoride, whose gap may be several eV too narrow.", "r²SCAN+U can choose the wrong magnetic order, or give one to a crystal that really has none.", "With a U, an order of the d orbitals can distort a crystal far more than it really does."], "caution": "The crystal's structure or ground state is in some doubt; see the notes after the results.", "structure": {"cell": {"a": 7.337, "b": 7.37, "c": 7.373, "alpha": 61, "beta": 60.37, "gamma": 60.49}, "sites": [["Cs", "2i", 0.3744, 0.371, 0.375], ["Co", "1a", 0, 0, 0], ["Co", "1d", 0.5, 0, 0], ["V", "1b", 0, 0, 0.5], ["V", "1c", 0, 0.5, 0], ["F", "2i", 0.0547, 0.0832, 0.6724], ["F", "2i", 0.0586, 0.6714, 0.081], ["F", "2i", 0.0748, 0.6851, 0.6849], ["F", "2i", 0.3089, 0.3266, 0.9324], ["F", "2i", 0.3094, 0.9348, 0.3275], ["F", "2i", 0.3239, 0.9278, 0.9229]], "relaxed_in": "r²SCAN+U (U = 2.3 eV on Co and 1 eV on V)", "starting_structure": "a calculated one from the Alexandria database"}, "ground_state": {"method": "r²SCAN+U", "program": "dft", "energy_above_hull_meV_per_atom": 0, "magnetic_order": "ferrimagnetic", "kind_of_order_is_decided_in_this_method": false}, "notes_on_the_results": {"notes": ["The anisotropy is not settled, since the spins' response to spin–orbit coupling comes out unstable. An unstable response may be the method's fault, or the calculated collinear order may be no minimum.", "The remaining notes are on the crystal's structure and ground state.", "The crystal's relaxation began in space group Imma with 18 atoms in the primitive cell, and didn't keep that symmetry.", "The magnetic order is undecided, since the lowest states are too close to rank with confidence. Its opposed Co and V moments are equal, as in an antiferromagnet, and it counts as ferrimagnetic only because no symmetry relates their sites."]}, "run_times": {"this_calculation": ["r²SCAN single point with force-theorem magnetic anisotropy, stopped by an error, 3 runs (18 atoms, 3×3×3 k-mesh, spin-polarised): 2.5 to 4.0 min each on 16 vCPUs, summing to 9.0 min."]}}